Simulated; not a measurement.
{"formula": "Tm(OH)2Cl", "space_group": "P2_1/m", "property": "surface energy and band edges", "of": {"face": "(0 0 1)", "termination": "Cl, with H at 0.75 Å beneath it as cut"}, "method": {"name": "r²SCAN+rVV10 on a slab, with HSE06 for the band edges that are marked so", "program": "our DFT code", "known_error": "In our tests on ten faces, ionisation energies were on average 0.4 eV off in HSE06 and 0.8 in r²SCAN, and up to 1.1 and 1.7 too low (MgO), and seven faces' affinities 0.3 and 0.4 eV off on average, and up to 0.9 and 1.2; the surface energy is untested."}, "notes": ["Layers, chains or molecules can stay where the learned potential left them, with forces under the limit, so the outer atoms' moves are unsure.", "The cut breaks only long contacts, 28.0 H–Cl (2.46 Å) per nm², for the two new faces together.", "The band edges leave out the 4f levels of Tm, which may really lie in the gap and set the ionisation energy or the affinity.", "The slab is bare and stoichiometric. A learned potential (PET-OMat) chose its cut and starting positions, from which r²SCAN+rVV10 relaxed it, with its middle held. A reconstruction may have been missed.", "The remaining notes are on the crystal's structure and ground state.", "Tm is calculated as trivalent, with its 4f electrons held in the core, so their moment and levels are left out. Its PAW file is pslibrary's, regenerated with an added f projector that was set by agreement with VASP.", "Tm's empty 4f level may really lie below the conduction band, and narrow the gap.", "The gap in r²SCAN+rVV10 is usually too narrow, unless a real 4f level lies inside it."], "values": {"surface_energy_J_per_m2": 0.41, "ionisation_energy_eV": 7.67, "electron_affinity_eV": 2.4, "ionisation_energy_hse06_eV": 8.28, "electron_affinity_hse06_eV": 2.01, "gap_at_face_eV": 5.27, "tensile_surface_stress_averaged_over_directions_N_per_m": 0.1, "outer_atoms_move_out_from_slab_middle_A": {"Cl": -0.06}}, "structure": {"cell": {"a": 6.102, "b": 3.512, "c": 6.523, "beta": 105.54}, "sites": [["Tm", "2e", 0.2183, 0.25, 0.3917], ["O", "2e", 0.0454, 0.25, 0.6603], ["O", "2e", 0.6048, 0.25, 0.408], ["H", "2e", 0.1375, 0.25, 0.8066], ["H", "2e", 0.6255, 0.25, 0.2658], ["Cl", "2e", 0.7281, 0.25, 0.9256]], "relaxed_in": "r²SCAN+rVV10", "starting_structure": "a measured one from the Crystallography Open Database", "slab": {"atoms": 36, "thickness_A": 18.9, "surface_cell": {"a": 3.51, "b": 6.1, "gamma": 90.0}}}, "ground_state": {"method": "r²SCAN+rVV10", "program": "our DFT code", "energy_above_hull_meV_per_atom": 0, "magnetic_order_without_4f_moments": "none"}, "run_times": {"this_property": ["The learned potential PET-OMat, first guess at the structure, which DFT may not use (12 atoms): 8 s on 4 vCPUs (Intel Xeon).", "The learned potential PET-OMat, screening and relaxations of candidate slabs, 3 runs (at most 128 atoms): from 63 s (1 face) to 6.1 min (13 faces) on 16 vCPUs, summing to 9.1 min.", "Our DFT code, r²SCAN+rVV10 relaxation in a fixed cell, 8 runs (15 k-points, cell with vacuum): from 10 s (24 atoms, 6 steps) to 23 s (48 atoms, 7 steps) on 16 vCPUs (AMD EPYC), summing to 2.1 min.", "Our DFT code, r²SCAN+rVV10 single point, 8 runs (cell with vacuum): from 6 s (24 atoms, 24 k-points) to 15 s (48 atoms, 18 k-points) on 16 vCPUs (AMD EPYC), summing to 90 s.", "Our DFT code, r²SCAN+rVV10 single point, 7 runs: from 8 s (12 atoms, 90 k-points) to 27 s (36 atoms, 8 k-points, cell with vacuum) on 4 vCPUs (AMD EPYC), summing to 1.7 min.", "Our DFT code, r²SCAN+rVV10 single point with band energies, 4 runs (bands at 28 k-points, cell with vacuum): from 17 s (36 atoms, 24 k-points) to 27 s (48 atoms, 18 k-points) on 16 vCPUs (AMD EPYC), summing to 93 s.", "Our DFT code, r²SCAN+rVV10 single point with band energies, 2 runs (12 atoms, bands at 1 k-point): 6 s (48 k-points) and 7 s (50 k-points) on 4 vCPUs (AMD EPYC).", "Our DFT code, HSE06 single point, 5 runs: from 18 s (12 atoms, 48 k-points) to 3.2 min (36 atoms, 8 k-points, cell with vacuum) on 16 vCPUs (AMD EPYC), summing to 8.7 min.", "Together these used 6.3 vCPU-hours.", "These runs were for 4 cuts of its faces together."]}}